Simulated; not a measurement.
{"material": "Sm on AlSb(110)", "family": "semiconductors under one contact", "design": {"semiconductor": "AlSb", "face": "(110)", "contact": "Sm"}, "name": "Sm on AlSb(110)", "semiconductor": "AlSb", "semiconductor_face": "(110)", "contact": "Sm", "contact_structure": "double hcp", "contact_space_group": "P6_3/mmc", "spin": "none, so any magnetic order is left out", "terminating_element": null, "segregated_element": null, "method": "Periodic cells of alternating semiconductor and contact, each with two interfaces and its own orientation of the contact, which takes the strain. The learned potential PET-MAD chose each cell's endings and arrangement. Our DFT code then relaxed all but the semiconductor's middle in r²SCAN (PAW, 480 eV). A barrier joins r²SCAN's Fermi level to the bulk's HSE06 band edges through the electrostatic potential in that middle, with spin–orbit coupling in the valence edge. It and the interface energy are means of the cell's two interfaces. The interface energy is against the bulk semiconductor and the strained contact, whose strain energy is the learned potential's, at the chemical potentials given, which are in the middle of any range that is left free, and against the pure element for any added atoms. That with no reservoir has each cell at the potentials that favour it least, of those that the two crystals allow. A relaxation has settled once its forces are under 0.12 eV/Å and the next step promises under 0.03 eV, or once they are under 0.35 eV/Å and two steps have gained under 0.03 eV.", "check_against_measurements": {"summary": "The calculated electron barriers were compared with 84 published values, for cleanly laid metals and a few silicides on 16 semiconductors, and their difference between two semiconductors under one contact was 0.42 eV off (root mean square), or 0.38 eV without two partly finished cases. Diamond, SiC, GaN and ZnO were then set aside, as their barriers had been 0.6 to 1.2 eV off in separate checks of changing the contact, and on the other eleven it was 0.30 eV off, against 0.58 eV for predicting none, with barriers that were 0.16 eV too low on average, and nearly 0.4 eV on ZnS, ZnTe and CdTe. The difference between two contacts on one III–V crystal was worse than predicting none, and so was that between two nitrides or other such compounds on Si or Ge. On Ge, counting a later comparison, six of the seven contacts that were calculated under 0.35 eV measure 0.49 to 0.60. The ordered alloys, InAs, GaSb, AlSb, AlP, BP, BAs, BeTe, CdSe, the polar faces of CdS, compound contacts on any of these but Si and Ge, hole barriers, interface energies and the effect of changing the face are unchecked.", "properties": {"electron barrier": {"bar": "missed, with an error in a change of 0.42 eV, against a bar of 0.40 and 1.50 for predicting no change, once two partly finished cases are counted", "least_change_taken_as_resolved": "0.45 eV"}}, "failed": {"a barrier's change between two contacts on one III–V crystal": "an error in a change of 0.22 eV, against a bar of 0.40 and 0.17 for predicting no change", "a barrier's change between two nitrides or other such compounds on Si or Ge": "an error in a change of 0.36 eV, against a bar of 0.40 and 0.26 for predicting no change"}}, "known_limit": "Where our DFT code holds a lanthanide's 4f shell in the core, it uses pslibrary's PAW files with an added f projector. That projector was set by agreement with VASP, so a repeat in VASP isn't wholly independent.", "notes": ["the 4f electrons of Sm are held in the core, as for a trivalent atom", "every interface is clean and at 0 K; the search lets the outer 3 to 4 Å of each crystal mix, which for a reactive metal can take up most or all of the contact, as that may be only 11 Å thick", "the search is short and can miss the lowest arrangement, and the barriers have no image lowering or band bending", "the k-mesh is shifted to leave out the zone's centre, so states at a band's very edge aren't sampled; a negative barrier means that the Fermi level lies in the band, and its size is rough", "VASP supplied the band edges' small steps from the k-mesh to the true extrema, and the spin–orbit shift", "the learned potential was given Y in place of Sm"], "caution": "Some of these results are doubtful; see the notes after them.", "electron_barrier_eV": 1.0, "hole_barrier_eV": 0.57, "hse06_band_gap_eV": 1.57, "interface_energy_J_per_m2": -1.28, "interface_energy_with_no_reservoir_J_per_m2": -1.26, "values_are": "means over the cells", "cells_without_a_result": 0, "barrier_standard_error_eV": 0.15, "barrier_standard_error_is": "from the difference between a cell's two interfaces", "chemical_potentials_against_the_elements_eV": {"Al": -0.27, "Sb": -0.27, "Sm": 0.0}, "cells": [{"contact_face": "(0001)", "contact_strains_percent": [-2.3, -4.3], "area_angstrom2": 108.0, "formula": "Al53Sb52Sm73", "electron_barrier_eV": 1.0, "hole_barrier_eV": 0.57, "interface_energy_J_per_m2": -1.28, "rough_electron_barriers_at_the_semiconductors_upper_and_lower_faces_from_the_field_in_its_middle_eV": [1.16, 0.85], "depth_of_the_deepest_atom_whose_bonding_differs_from_the_bulks_angstrom": 4.2, "k_mesh": [4, 2, 1], "largest_force_eV_per_angstrom": 0.079, "relaxation_settled": true, "thickest_mixed_layer_angstrom": 5.6, "contact_atoms": 73, "contact_atoms_over_3.6_angstrom_from_the_semiconductors": 35, "structure_from_the_learned_potential": {"lattice_angstrom": [[0.0, 6.18, 0.0], [-17.48, 0.0, 0.0], [-1.061, 0.724, 49.287]], "species": ["Sm", "Sm", "Sm", "Sm", "Sm", "Sm", "Sm", "Sm", "Sm", "Sm", "Al", "Sb", "Sm", "Al", "Sm", "Sm", "Sb", "Sm", "Sm", "Sm", "Sm", "Al", "Sm", "Al", "Sb", "Al", "Al", "Sb", "Sm", "Sb", "Sm", "Sm", "Sb", "Al", "Al", "Sb", "Sb", "Al", "Sb", "Sb", "Sb", "Al", "Al", "Al", "Sb", "Al", "Al", "Al", "Al", "Al", "Sb", "Sb", "Sb", "Sb", "Al", "Al", "Al", "Al", "Sb", "Sb", "Sb", "Sb", "Al", "Al", "Al", "Al", "Sb", "Sb", "Sb", "Sb", "Al", "Al", "Al", "Al", "Sb", "Sb", "Sb", "Sb", "Al", "Al", "Al", "Al", "Sb", "Sb", "Sb", "Sb", "Al", "Al", "Al", "Al", "Sb", "Sb", "Sb", "Sb", "Sb", "Sb", "Sb", "Al", "Al", "Al", "Al", "Sb", "Al", "Al", "Al", "Sb", "Sb", "Sb", "Al", "Sb", "Sb", "Sb", "Sb", "Al", "Sm", "Al", "Sm", "Sb", "Sm", "Sb", "Sm", "Sb", "Al", "Al", "Al", "Al", "Sm", "Sm", "Al", "Sm", "Sm", "Sm", "Sm", "Sm", "Sm", "Al", "Sb", "Sb", "Sm", "Sm", "Sm", "Sm", "Sm", "Sm", "Sm", "Sm", "Sm", "Sm", "Sm", "Sm", "Sm", "Sm", "Sm", "Sm", "Sm", "Sm", "Sm", "Sm", "Sm", "Sm", "Sm", "Sm", "Sm", "Sm", "Sm", "Sm", "Sm", "Sm", "Sm", "Sm", "Sm", "Sm", "Sm", "Sm", "Sm", "Sm", "Sm", "Sm"], "cartesian_positions_angstrom": [[-15.071, 0.429, -17.634], [-16.83, 3.46, -17.63], [-11.554, 0.527, -17.549], [-7.967, 0.364, -17.541], [-9.791, 3.647, -17.521], [-6.292, 3.364, -17.476], [-2.833, 3.284, -17.441], [-1.013, 0.298, -17.431], [-13.414, 3.598, -17.292], [-4.508, 0.101, -16.648], [-15.692, 4.923, -15.246], [-6.623, 1.632, -14.828], [-9.758, 1.607, -14.848], [-4.689, 3.759, -14.77], [-13.397, 1.147, -14.593], [-11.314, 4.624, -14.555], [-2.311, 1.317, -14.552], [-1.397, 4.516, -14.531], [-16.714, 1.646, -14.387], [-7.732, 4.803, -14.302], [-4.674, 6.159, -12.882], [-3.39, 3.085, -12.31], [-15.414, 4.665, -12.298], [-9.829, 0.113, -12.269], [-9.469, 3.227, -12.137], [-12.532, 5.721, -12.088], [-0.69, 3.139, -12.014], [-14.776, 1.556, -11.837], [-1.625, 0.237, -11.388], [-7.192, 5.974, -11.3], [-6.406, 2.919, -11.039], [-11.795, 2.112, -10.61], [-4.098, 4.885, -9.99], [-9.464, 5.158, -9.918], [-2.081, 3.097, -9.783], [-17.25, 4.613, -9.675], [-12.941, 4.759, -9.635], [-15.06, 3.079, -9.596], [-6.616, 1.707, -7.898], [-10.837, 1.691, -7.717], [-2.233, 1.496, -7.659], [-4.524, 0.047, -7.649], [-8.742, 6.191, -7.624], [-0.004, 0.048, -7.56], [-15.245, 1.481, -7.543], [-12.951, 0.134, -7.467], [-10.925, 3.09, -5.463], [-6.555, 3.09, -5.463], [-2.185, 3.09, -5.463], [-15.295, 3.09, -5.463], [-13.11, 4.635, -5.463], [-8.74, 4.635, -5.463], [-4.37, 4.635, -5.463], [0.0, 4.635, -5.463], [-8.74, 0.0, -3.278], [-4.37, 0.0, -3.278], [0.0, 0.0, -3.278], [-13.11, 0.0, -3.278], [-10.925, 1.545, -3.278], [-6.555, 1.545, -3.278], [-2.185, 1.545, -3.278], [-15.295, 1.545, -3.278], [-6.555, 3.09, -1.092], [-2.185, 3.09, -1.092], [-15.295, 3.09, -1.092], [-10.925, 3.09, -1.092], [-8.74, 4.635, -1.092], [-4.37, 4.635, -1.092], [0.0, 4.635, -1.092], [-13.11, 4.635, -1.092], [-4.37, 0.0, 1.092], [0.0, 0.0, 1.092], [-13.11, 0.0, 1.092], [-8.74, 0.0, 1.092], [-6.555, 1.545, 1.092], [-2.185, 1.545, 1.092], [-15.295, 1.545, 1.092], [-10.925, 1.545, 1.092], [-2.185, 3.09, 3.278], [-15.295, 3.09, 3.278], [-10.925, 3.09, 3.278], [-6.555, 3.09, 3.278], [-4.37, 4.635, 3.278], [0.0, 4.635, 3.278], [-13.11, 4.635, 3.278], [-8.74, 4.635, 3.278], [0.0, 0.0, 5.463], [-13.11, 0.0, 5.463], [-8.74, 0.0, 5.463], [-4.37, 0.0, 5.463], [-2.185, 1.545, 5.463], [-15.295, 1.545, 5.463], [-10.925, 1.545, 5.463], [-6.555, 1.545, 5.463], [-4.392, 4.51, 7.478], [-8.783, 4.559, 7.575], [-17.452, 4.644, 7.622], [-2.147, 3.09, 7.631], [-6.604, 3.043, 7.679], [-15.276, 3.086, 7.697], [-10.973, 3.009, 7.752], [-13.095, 4.672, 7.765], [-4.259, 0.05, 9.419], [-8.832, 6.2, 9.629], [-0.177, 6.194, 9.778], [-2.222, 1.708, 9.865], [-6.526, 1.505, 9.877], [-15.293, 1.506, 9.948], [-12.961, 0.041, 10.03], [-10.84, 1.699, 10.097], [-4.063, 4.732, 11.596], [-0.574, 4.367, 11.705], [-9.064, 4.742, 11.876], [-15.591, 3.372, 11.94], [-4.334, 1.676, 12.257], [-6.504, 5.186, 12.464], [-8.318, 1.73, 12.457], [-13.529, 5.054, 12.469], [-16.438, 0.383, 12.902], [-1.777, 1.856, 14.038], [-2.475, 4.985, 14.23], [-6.044, 3.359, 14.552], [-15.26, 2.712, 14.438], [-6.122, 0.525, 14.619], [-12.579, 3.399, 14.689], [-10.239, 2.046, 14.799], [-8.897, 5.087, 14.878], [-13.197, 0.254, 15.258], [-16.849, 4.569, 15.725], [-3.838, 1.924, 16.42], [-0.102, 1.349, 16.514], [-7.754, 1.96, 16.796], [-5.553, 5.095, 17.068], [-14.531, 2.994, 17.221], [-11.043, 3.615, 17.315], [-2.446, 5.296, 17.31], [-10.602, 0.487, 17.142], [-15.082, -0.182, 17.7], [-0.133, 4.326, 19.085], [-7.5, 4.181, 19.821], [-2.133, 1.056, 19.699], [-12.618, 1.092, 19.648], [-5.644, 1.179, 19.768], [-3.805, 4.15, 19.856], [-9.182, 1.086, 19.942], [-16.163, 1.366, 20.091], [-10.882, 4.169, 20.499], [-14.236, 4.274, 20.268], [-9.034, -0.928, 23.016], [-7.356, 2.19, 22.863], [-12.615, -0.902, 23.084], [-10.862, 2.106, 23.005], [-16.163, -0.906, 22.852], [-14.33, 2.146, 22.972], [-2.12, -0.878, 22.758], [-0.448, 2.251, 22.848], [-5.596, -0.923, 22.796], [-3.903, 2.155, 22.823], [-7.32, 0.144, 25.902], [-5.613, 3.253, 25.892], [-10.857, 0.128, 25.949], [-9.088, 3.194, 25.919], [-14.386, 0.133, 25.9], [-12.616, 3.211, 25.953], [-0.412, 0.132, 25.774], [-16.138, 3.231, 25.825], [-3.885, 0.154, 25.84], [-2.157, 3.233, 25.803], [-9.102, -0.935, 28.818], [-7.318, 2.171, 28.878], [-12.65, -0.878, 28.906], [-10.829, 2.194, 28.87], [-16.138, -0.921, 28.781], [-14.389, 2.238, 28.826], [-2.156, -0.953, 28.771], [-0.43, 2.136, 28.745], [-5.604, -0.879, 28.968], [-3.88, 2.155, 28.916]]}, "structure_relaxed_in_r2scan": {"lattice_angstrom": [[0.0, 6.18, 0.0], [-17.48, 0.0, 0.0], [-1.066, 0.646, 49.597]], "species": ["Sm", "Sm", "Sm", "Sm", "Sm", "Sm", "Sm", "Sm", "Sm", "Sm", "Al", "Sb", "Sm", "Al", "Sm", "Sm", "Sb", "Sm", "Sm", "Sm", "Sm", "Al", "Sm", "Al", "Sb", "Al", "Al", "Sb", "Sm", "Sb", "Sm", "Sm", "Sb", "Al", "Al", "Sb", "Sb", "Al", "Sb", "Sb", "Sb", "Al", "Al", "Al", "Sb", "Al", "Al", "Al", "Al", "Al", "Sb", "Sb", "Sb", "Sb", "Al", "Al", "Al", "Al", "Sb", "Sb", "Sb", "Sb", "Al", "Al", "Al", "Al", "Sb", "Sb", "Sb", "Sb", "Al", "Al", "Al", "Al", "Sb", "Sb", "Sb", "Sb", "Al", "Al", "Al", "Al", "Sb", "Sb", "Sb", "Sb", "Al", "Al", "Al", "Al", "Sb", "Sb", "Sb", "Sb", "Sb", "Sb", "Sb", "Al", "Al", "Al", "Al", "Sb", "Al", "Al", "Al", "Sb", "Sb", "Sb", "Al", "Sb", "Sb", "Sb", "Sb", "Al", "Sm", "Al", "Sm", "Sb", "Sm", "Sb", "Sm", "Sb", "Al", "Al", "Al", "Al", "Sm", "Sm", "Al", "Sm", "Sm", "Sm", "Sm", "Sm", "Sm", "Al", "Sb", "Sb", "Sm", "Sm", "Sm", "Sm", "Sm", "Sm", "Sm", "Sm", "Sm", "Sm", "Sm", "Sm", "Sm", "Sm", "Sm", "Sm", "Sm", "Sm", "Sm", "Sm", "Sm", "Sm", "Sm", "Sm", "Sm", "Sm", "Sm", "Sm", "Sm", "Sm", "Sm", "Sm", "Sm", "Sm", "Sm", "Sm", "Sm", "Sm", "Sm", "Sm"], "cartesian_positions_angstrom": [[-15.062, 0.381, -17.811], [-16.754, 3.459, -17.802], [-11.583, 0.508, -17.69], [-7.995, 0.406, -17.677], [-9.826, 3.679, -17.712], [-6.323, 3.423, -17.639], [-2.75, 3.372, -17.543], [-1.016, 0.369, -17.596], [-13.39, 3.59, -17.511], [-4.546, 0.233, -16.934], [-15.478, 4.825, -15.278], [-6.636, 1.668, -14.946], [-9.862, 1.693, -14.918], [-4.633, 3.744, -14.968], [-13.492, 1.259, -14.674], [-11.379, 4.695, -14.679], [-2.343, 1.417, -14.651], [-1.335, 4.596, -14.632], [-16.71, 1.649, -14.472], [-7.705, 4.79, -14.328], [-4.672, 6.252, -12.965], [-3.417, 3.173, -12.4], [-15.395, 4.62, -12.315], [-9.816, 0.156, -12.278], [-9.486, 3.204, -12.13], [-12.549, 5.835, -12.192], [-0.697, 3.226, -12.084], [-14.9, 1.479, -11.828], [-1.54, 0.224, -11.498], [-7.197, 5.968, -11.312], [-6.442, 2.918, -10.846], [-11.836, 2.066, -10.544], [-4.044, 4.919, -10.051], [-9.571, 5.119, -9.968], [-2.096, 3.047, -9.86], [-17.272, 4.551, -9.663], [-12.928, 4.8, -9.72], [-15.055, 3.072, -9.589], [-6.629, 1.654, -7.833], [-10.819, 1.662, -7.663], [-2.226, 1.519, -7.664], [-4.492, 0.036, -7.665], [-8.764, 6.118, -7.679], [0.0, 0.043, -7.582], [-15.228, 1.471, -7.54], [-12.951, 0.103, -7.495], [-10.925, 3.09, -5.463], [-6.555, 3.09, -5.463], [-2.185, 3.09, -5.463], [-15.295, 3.09, -5.463], [-13.11, 4.635, -5.463], [-8.74, 4.635, -5.463], [-4.37, 4.635, -5.463], [0.0, 4.635, -5.463], [-8.74, 0.0, -3.278], [-4.37, 0.0, -3.278], [0.0, 0.0, -3.278], [-13.11, 0.0, -3.278], [-10.925, 1.545, -3.278], [-6.555, 1.545, -3.278], [-2.185, 1.545, -3.278], [-15.295, 1.545, -3.278], [-6.555, 3.09, -1.092], [-2.185, 3.09, -1.092], [-15.295, 3.09, -1.092], [-10.925, 3.09, -1.092], [-8.74, 4.635, -1.092], [-4.37, 4.635, -1.092], [0.0, 4.635, -1.092], [-13.11, 4.635, -1.092], [-4.37, 0.0, 1.092], [0.0, 0.0, 1.092], [-13.11, 0.0, 1.092], [-8.74, 0.0, 1.092], [-6.555, 1.545, 1.092], [-2.185, 1.545, 1.092], [-15.295, 1.545, 1.092], [-10.925, 1.545, 1.092], [-2.185, 3.09, 3.278], [-15.295, 3.09, 3.278], [-10.925, 3.09, 3.278], [-6.555, 3.09, 3.278], [-4.37, 4.635, 3.278], [0.0, 4.635, 3.278], [-13.11, 4.635, 3.278], [-8.74, 4.635, 3.278], [0.0, 0.0, 5.463], [-13.11, 0.0, 5.463], [-8.74, 0.0, 5.463], [-4.37, 0.0, 5.463], [-2.185, 1.545, 5.463], [-15.295, 1.545, 5.463], [-10.925, 1.545, 5.463], [-6.555, 1.545, 5.463], [-4.378, 4.511, 7.468], [-8.771, 4.566, 7.555], [-17.442, 4.638, 7.611], [-2.137, 3.086, 7.629], [-6.588, 3.066, 7.65], [-15.263, 3.097, 7.68], [-10.959, 3.032, 7.72], [-13.088, 4.674, 7.738], [-4.242, 0.05, 9.401], [-8.818, 6.228, 9.578], [-0.135, 6.19, 9.761], [-2.204, 1.687, 9.847], [-6.519, 1.516, 9.826], [-15.267, 1.529, 9.913], [-12.931, 0.067, 9.967], [-10.828, 1.736, 10.057], [-4.092, 4.758, 11.592], [-0.494, 4.348, 11.693], [-9.075, 4.808, 11.821], [-15.488, 3.382, 11.914], [-4.373, 1.714, 12.24], [-6.521, 5.163, 12.523], [-8.403, 1.796, 12.429], [-13.469, 5.072, 12.384], [-16.446, 0.467, 12.918], [-1.797, 1.857, 14.049], [-2.404, 4.98, 14.216], [-6.128, 3.351, 14.577], [-15.256, 2.905, 14.481], [-6.122, 0.489, 14.649], [-12.548, 3.474, 14.634], [-10.372, 2.024, 14.804], [-9.009, 5.121, 14.881], [-13.371, 0.266, 15.184], [-16.718, 4.761, 15.781], [-3.858, 1.902, 16.487], [-0.108, 1.524, 16.59], [-7.871, 1.944, 16.835], [-5.655, 5.127, 17.223], [-14.405, 3.014, 17.287], [-10.984, 3.798, 17.358], [-2.406, 5.214, 17.312], [-10.823, 0.68, 17.179], [-15.078, -0.179, 17.791], [-0.118, 4.39, 19.277], [-7.518, 4.083, 19.977], [-2.172, 0.962, 19.802], [-12.623, 0.945, 19.884], [-5.629, 1.16, 19.908], [-3.715, 4.069, 19.91], [-9.17, 0.91, 20.037], [-16.25, 1.36, 20.207], [-10.926, 4.036, 20.498], [-14.294, 4.189, 20.401], [-9.09, -0.966, 23.09], [-7.361, 2.136, 22.958], [-12.599, -0.928, 23.187], [-10.865, 2.097, 23.088], [-16.153, -0.926, 22.961], [-14.327, 2.11, 23.065], [-2.089, -0.902, 22.877], [-0.453, 2.276, 22.969], [-5.588, -0.959, 22.857], [-3.882, 2.142, 22.933], [-7.319, 0.166, 26.007], [-5.606, 3.268, 25.976], [-10.833, 0.149, 26.075], [-9.072, 3.225, 26.053], [-14.392, 0.155, 26.025], [-12.603, 3.225, 26.036], [-0.414, 0.168, 25.922], [-16.146, 3.251, 25.95], [-3.88, 0.198, 25.926], [-2.188, 3.274, 25.955], [-9.101, -0.945, 28.962], [-7.322, 2.108, 29.053], [-12.645, -0.899, 28.959], [-10.855, 2.17, 28.994], [-16.149, -0.942, 28.907], [-14.385, 2.204, 28.912], [-2.164, -0.958, 28.922], [-0.458, 2.142, 28.89], [-5.601, -0.92, 29.047], [-3.917, 2.11, 29.087]]}}], "notes_on_the_results": {"notes": ["in its cell the two crystals have mixed, so the interface isn't abrupt: the barrier there is that of the mixed layer found, and not of the contact's own crystal and face, and the interface energy includes the heat of that reaction, as far as this thin cell and short search let it go"]}, "run_times": ["structure search with the learned potential PET-MAD (178 atoms): 1,083 s on 16 vCPUs (AMD EPYC).", "r²SCAN relaxation in our DFT code (178 atoms): 215 s on 60 vCPUs (AMD EPYC).", "r²SCAN single point in our DFT code (178 atoms): 365 s on 60 vCPUs (AMD EPYC)."]}